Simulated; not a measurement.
{"formula": "CsVP2O7", "space_group": "P2_1/c", "property": "refractive index and optical absorption", "method": {"name": "r²SCAN+U by independent particles, moved to HSE06's gap, without excitons, local fields, phonons or spin–orbit coupling", "program": "dft", "known_error": "We have no test on magnets, and in our tests on 54 other crystals with direct gaps over 1.2 eV, it missed the refractive index measured below the gap by 3% on average."}, "notes": ["The onsets share the error of HSE06's gap. In our tests on seven magnetic oxides of Ti or V, HSE06's gap was 0.9 to 2.2 eV wider than the measured one.", "The remaining notes are on the crystal's structure and ground state.", "In our tests on oxides, the gap in r²SCAN with a U missed measured ones by 0.5 eV on average, and was about as often too wide as too narrow.", "r²SCAN+U can choose the wrong magnetic order, or give one to a crystal that really has none."], "caution": "Some of these results are doubtful; see the notes after them.", "structure": {"cell": {"a": 7.734, "b": 10.044, "c": 8.362, "beta": 104.84}, "sites": [["Cs", "4e", 0.1944, 0.202, 0.0403], ["V", "4e", 0.2409, 0.6012, 0.2589], ["P", "4e", 0.1345, 0.5949, 0.8337], ["P", "4e", 0.428, 0.6273, 0.6832], ["O", "4e", 0.0078, 0.004, 0.7672], ["O", "4e", 0.0986, 0.7384, 0.7716], ["O", "4e", 0.1575, 0.5847, 0.0177], ["O", "4e", 0.3218, 0.5497, 0.7998], ["O", "4e", 0.3219, 0.6005, 0.5074], ["O", "4e", 0.3861, 0.0661, 0.7726], ["O", "4e", 0.4402, 0.7272, 0.233]], "relaxed_in": "r²SCAN+U (U = 1 eV on V)", "starting_structure": "a measured one from the Crystallography Open Database"}, "values": {"refractive_index_at_long_wavelengths": 1.68, "electronic_permittivity": 2.82, "refractive_index_at_589_nm": 1.7, "refractive_index_at_589_nm_by_polarisation": {"at 14° from a": 1.67, "along b": 1.72, "at 29° from c": 1.73}, "birefringence_at_long_wavelengths": 0.048, "birefringence_at_589_nm": 0.056, "abbe_number": 32, "onset_of_direct_absorption_at_1_per_μm_eV": 3.12, "onset_above_band_gap_eV": 0.08, "onset_of_direct_absorption_at_10_per_μm_eV": 5.06, "direct_absorption_at_589_nm_per_μm": 0, "efficiency_of_an_ideal_solar_cell_0.5_μm_thick_by_direct_absorption_percent": 2.7}, "ground_state": {"method": "r²SCAN+U", "program": "dft", "energy_above_hull_meV_per_atom": 0, "magnetic_order": "ferromagnetic", "kind_of_order_is_decided_in_this_method": false}, "notes_on_the_results": {"notes": ["Every transition is moved up by 1.54 eV, which makes the least direct gap 3.03 eV, as in HSE06. That is also its band gap.", "The transition across r²SCAN+U's least direct gap, at Γ, is forbidden or nearly so: its Kane energy 2|p|²/m is under 0.01 eV. No transition at that point up to 3.0 eV higher has a mean Kane energy of 1 eV.", "Some polarisation reaches 1 per μm at 3.08 eV, and at 3.26 eV all of them do, a spread of 0.18 eV. The first polarisation lies along b and the last at 37° from a, 90° apart. In between, the strongest absorption falls back to 1.9 per μm, at 3.21 eV.", "Up to 10 eV, the mean ε₂, smoothed by 0.1 eV, has peaks of 0.36 at 3.4 eV, 0.69 at 5.2 eV, 0.83 at 6.7 eV and 1.7 at 8.5 eV.", "Sunlight (AM1.5G) offers 1.7 mA/cm² above the band gap of 3.03 eV, of which a film 500 nm thick on a mirror, with no reflection at its front, absorbs 1.1. With only the radiative loss of a perfect absorber with that gap, a film's efficiency would be 2.7%. That is as uncertain as the absorption near the edge.", "The shift exceeds the gap that it corrects, so the strength of the absorption near the edge is uncertain. Where that absorption is strong, the index is uncertain too, even at long wavelengths. In a magnet one shift for all transitions is crude, and those within an ion's own shell, which colour many such crystals, are missing.", "The remaining notes are on the crystal's structure and ground state.", "The magnetic order is undecided, since the lowest states are too close to rank with confidence.", "The gap depends on the order: in r²SCAN+U and on the same k-points, another state, with opposed spins and no net moment, has a gap that is 0.07 eV wider."]}, "run_times": {"this_property": ["HSE06 single point with band energies (44 atoms, 12 k-points, bands at 9 k-points, spin-polarised): 1.8 min on 32 vCPUs (AMD EPYC).", "r²SCAN+U single point with independent-particle optics (44 atoms, 64 k-points, 305 bands, k·p interpolation between the k-points, spin-polarised): 3.1 min on 16 vCPUs (AMD EPYC).", "r²SCAN+U single point with independent-particle optics (44 atoms, 64 k-points, 1 k-point for the optics, 77 empty bands, spin-polarised): 3.4 min on 16 vCPUs (AMD EPYC).", "Together these used 2.7 vCPU-hours."]}}